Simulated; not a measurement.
{"formula": "MgMnSc4S8", "space_group": "R3m", "property": "altermagnetism and spin splitting", "method": {"name": "r²SCAN", "program": "dft", "known_error": "Its classing of a given order agreed with a second analysis for all 137 antiferromagnets in our tests, so it is as sure as the calculated order and structure."}, "notes": ["In the calculated order, spins are opposed in all of the Mn–Mn pairs at 7.52 Å and in none at 7.56 Å. The real crystal's pattern can be another.", "The remaining notes are on the crystal's structure and ground state.", "r²SCAN can choose the wrong magnetic order, or give one to a crystal that really has none."], "caution": "The crystal's structure or ground state is in some doubt; see the notes after the results.", "structure": {"cell": {"a": 7.564, "c": 18.379}, "sites": [["Mg", "3a", 0, 0, 0], ["Mn", "3a", 0, 0, 0.3745], ["Sc", "3a", 0, 0, 0.7572], ["Sc", "9b", 0.1634, 0.8366, 0.2125], ["S", "3a", 0, 0, 0.1345], ["S", "3a", 0, 0, 0.6219], ["S", "9b", 0.1552, 0.8448, 0.4637], ["S", "9b", 0.1767, 0.8233, 0.9579]], "relaxed_in": "r²SCAN", "starting_structure": "a calculated one from the Alexandria database"}, "values": {"is_altermagnet": false, "largest_spin_moment_within_a_sphere_μB": 4.33}, "ground_state": {"method": "r²SCAN", "program": "dft", "energy_above_hull_meV_per_atom": 72, "magnetic_order": "antiferromagnetic"}, "notes_on_the_results": {"notes": ["It isn't an altermagnet, since a translation takes one spin's atoms to the other's, which makes the two spins' bands the same at every k-point. None of the orders that were searched is one.", "The remaining notes are on the crystal's structure and ground state.", "Without a U, the gap in r²SCAN of a compound with moments on an open d shell can be several times too narrow."]}}